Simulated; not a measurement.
{"formula": "CuAl", "space_group": "C2/m", "property": "dilute substitutional solute", "of": {"solute": "Ag"}, "method": {"name": "r²SCAN supercell, relaxed in a fixed cell and corrected for its strain", "program": "dft", "known_error": "In pure non-magnetic metals, plain r²SCAN missed 22 measured heats of solution by 0.13 eV on average and up to 0.5, 32 changes of volume by 0.6 Å³ and up to 3.8, with transition metals' the worst, and 18 bindings with a vacancy by 0.07 eV and up to 0.2, and all three heats at saturation were 0.3 to 0.7 eV too high; no compound was checked."}, "notes": ["One atom of Ag took the place of one of Al or Cu in a supercell of 80 atoms that repeats every 10.6 Å, and the atoms were relaxed in the fixed cell. Each of six unlike sites was calculated.", "An element's sites are numbered in the order in which the structure lists them."], "structure": {"cell": {"a": 11.989, "b": 4.064, "c": 6.859, "beta": 124.98}, "sites": [["Cu", "2a", 0, 0, 0], ["Cu", "4i", 0.1088, 0, 0.4455], ["Cu", "4i", 0.2579, 0, 0.2753], ["Al", "2d", 0, 0.5, 0.5], ["Al", "4i", 0.1557, 0, 0.8499], ["Al", "4i", 0.3773, 0, 0.7591]], "relaxed_in": "r²SCAN", "starting_structure": "a measured one from the Crystallography Open Database"}, "values": {"replaces": "Al", "site": ["Al", "4i", 0.1557, 0, 0.8499], "heat_of_solution_from_its_element_eV": 0.31, "chemical_potential_of_the_replaced_atom_for_that_heat_from_its_element_eV": -0.26, "heat_of_solution_at_saturation_eV": 0.32, "change_of_volume_Å3_per_solute_atom": 2.5}, "ground_state": {"method": "r²SCAN", "program": "dft", "energy_above_hull_meV_per_atom": 0, "magnetic_order": "none"}, "notes_on_the_results": {"notes": ["Its heat of solution on Al2 is 0.31 eV, counted from fcc Ag (space group Fm-3m). That is for the growth of the host that favours the solute most, with a chemical potential, counted from the element at 0 K, of −0.26 eV for Al, in equilibrium with solid Cu₉Al₄ from the Materials Project. The heat would be 0.32 eV on Al1, 0.38 eV on Cu1, 0.49 eV on Cu2, 0.50 eV on Cu3 and 0.63 eV on Al3, in the growth that favours each. So those differences needn't be site preferences. The Ag prefers the site of Al2 to that of Cu1 by 0.18 eV where the host is grown poorest in Al, and the site of Cu1 to that of Al2 by 0.03 eV where it is poorest in Cu. At saturation the heat on Al2 is 0.32 eV, with chemical potentials, counted from the elements at 0 K, of −0.01 eV for Ag and −0.26 eV for Al, in equilibrium with solid Ag₄Al (structure by analogy) and solid Cu₉Al₄ from the Materials Project. That heat depends on how stable solid Ag₄Al really is, for which only a predicted structure was used. The higher the heat at saturation, the less dissolves.", "With the Ag on Al2, relaxing moves the nearest atoms: 6 Cu by 0.10 Å outwards on average; 4 Al by 0.06 Å inwards. The Ag ends 0.03 Å off the site, and as nearest neighbours has 6 Cu at 2.57 to 2.74 Å and 5 Al at 2.78 to 2.97 Å. By the cell's stress and the host's bulk modulus, each atom of Ag would swell the crystal by 2.5 Å³, or 18% of a mean atom's volume. The Ag has next to no moment.", "On Al1 the Ag would change the volume by +3.4 Å³, and has 6 Cu at 2.48 to 2.64 Å and 6 Al at 2.84 Å. On Cu1 it would change the volume by +7.8 Å³, and has 6 Al at 2.58 to 2.68 Å and 4 Cu at 2.60 Å. On Cu2 it would change the volume by +7.3 Å³, and has 7 Al at 2.58 to 2.74 Å and 5 Cu at 2.61 to 3.07 Å. On Cu3 it would change the volume by +7.5 Å³, and has 7 Al at 2.46 to 2.83 Å and 4 Cu at 2.60 to 2.71 Å.", "No site between the atoms was calculated. Each cell was relaxed again after the Ag had been pushed 0.3 Å off its place, so that no symmetry could hold it. That gained no more than 0.02 eV. A lower form may still have been missed. Zero-point motion and the entropy of vibrations are left out."]}, "run_times": {"this_property": ["Choice of a supercell: 3 s on 16 vCPUs (AMD EPYC).", "r²SCAN single point (10 atoms, 1,176 k-points): 2.4 min on 4 vCPUs (Intel Xeon 6975P-C).", "r²SCAN single point, 14 runs: from 34 s (10 atoms, 1,176 k-points) to 7.6 min (80 atoms, 147 k-points) on 16 vCPUs (AMD EPYC), summing to 38 min.", "r²SCAN relaxation in a fixed cell, 18 runs (80 atoms, 16 k-points): from 51 s to 1.9 min (both of those: 5 steps) on 16 vCPUs (AMD EPYC), summing to 23 min.", "Together these used 16 vCPU-hours.", "Its runs, timed or not, include those on the perfect crystal, but not any shared ones behind its elements' energies and its competing phases."]}}